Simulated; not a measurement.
{"material": "amorphous Ge₂₃Sb₁₁Ag₁₀Te₅₆", "nominal_atomic_percent": {"Ag": 10.0, "Ge": 23.0, "Sb": 11.0, "Te": 56.0}, "how_its_cells_were_made": "The learned potential PET-MAD-S 1.6 cooled 6 melts of about 100 atoms (starting temperature 1000 to 1200 K) at 7.9 to 9.2 K/ps, under 1 GPa and with its pressure corrected to DFT's, to 45% of their starting temperature, and then to 300 K in a few ps. VASP, in r²SCAN+rVV10 without spin, then relaxed each glass's atoms and volume at 0 K. The melts were cooled under a load, which was chosen to bring six trial glasses near their measured densities. So fast a quench leaves more disorder than a real glass has, and the composition may really crystallise or unmix.", "cell": "Number 5 of 6. One cell's values scatter about the glass's.", "atoms_in_the_cell": {"Ag": 10, "Ge": 23, "Sb": 10, "Te": 55}, "structure": {"method": "A learned potential's quench, last relaxed in r²SCAN+rVV10 by our DFT code.", "cubic_cell_side_angstrom": 14.515, "positions_angstrom": {"Ag": [[8.06, 6.05, 5.46], [10.44, 14.44, 7.77], [10.96, 2.95, 6.5], [1.49, 5.64, 12.24], [3.33, 4.62, 14.22], [3.08, 11.48, 4.22], [2.44, 1.68, 5.92], [10.06, 11.75, 9.11], [7.53, 4.83, 1.35], [12.33, 9.95, 2.19]], "Ge": [[5.73, 12.19, 6.06], [5.39, 0.85, 4.46], [8.48, 8.9, 3.14], [9.35, 7.09, 14.22], [8.37, 12.19, 3.62], [11.65, 14.41, 1.69], [6.68, 3.58, 13.7], [13.48, 11.8, 13.83], [10.29, 10.93, 0.54], [2.26, 11.78, 11.83], [5.18, 0.79, 11.95], [0.39, 5.2, 8.44], [1.34, 10.37, 2.46], [7.69, 1.72, 4.37], [3.21, 8.21, 6.49], [13.11, 13.97, 4.84], [1.85, 0.99, 8.38], [11.84, 9.21, 11.95], [0.15, 13.24, 8.97], [13.49, 14.19, 10.99], [5.97, 7.5, 13.19], [12.98, 5.53, 13.89], [6.04, 12.26, 10.74]], "Sb": [[10.81, 13.97, 11.6], [11.13, 2.09, 3.4], [11.74, 7.52, 5.41], [2.97, 6.94, 4.06], [7.7, 2.25, 9.38], [13.77, 9.52, 6.01], [2.2, 0.06, 2.22], [0.31, 4.13, 2.78], [4.63, 4.48, 7.05], [10.73, 5.57, 10.74]], "Te": [[3.57, 2.34, 3.27], [13.52, 2.43, 11.29], [3.42, 10.82, 6.91], [8.37, 2.29, 1.91], [3.69, 13.15, 9.98], [12.09, 4.53, 2.25], [13.35, 2.08, 5.32], [5.23, 6.2, 0.95], [3.22, 2.82, 9.91], [11.54, 1.06, 13.85], [9.19, 6.41, 2.92], [8.13, 9.93, 7.08], [9.42, 8.01, 11.46], [9.25, 13.31, 1.3], [0.96, 10.01, 14.3], [3.2, 7.76, 12.79], [4.81, 7.02, 8.19], [5.42, 5.37, 4.47], [3.74, 11.58, 14.04], [10.51, 2.2, 9.25], [1.08, 6.02, 0.79], [7.79, 13.25, 9.07], [9.55, 7.55, 7.33], [3.89, 9.2, 2.57], [6.08, 9.66, 10.48], [1.91, 4.41, 6.23], [14.49, 8.28, 3.54], [10.47, 10.31, 4.18], [14.21, 10.9, 10.34], [4.95, 0.34, 6.94], [7.83, 1.58, 12.23], [5.37, 13.03, 3.29], [1.35, 13.75, 4.85], [9.22, 14.25, 5.2], [1.8, 2.85, 12.3], [6.49, 9.31, 4.93], [11.94, 7.91, 0.21], [13.56, 12.53, 1.93], [12.61, 12.87, 7.27], [0.63, 13.82, 13.01], [11.92, 9.74, 9.11], [8.25, 3.39, 6.26], [5.57, 5.16, 11.73], [12.44, 5.4, 7.2], [3.35, 9.37, 10.5], [6.1, 13.04, 13.28], [7.78, 9.89, 0.82], [9.88, 11.35, 12.37], [0.91, 8.04, 7.77], [0.27, 1.82, 1.13], [14.02, 2.42, 8.55], [7.65, 5.12, 9.83], [4.53, 2.06, 14.31], [10.18, 4.56, 13.32], [13.48, 6.58, 11.26]]}}, "density": {"method": "The volume that VASP's r²SCAN+rVV10 gave after the learned potential's quench.", "known_error": "It was about 4% under the measured density in 32 chalcogenide glasses and films.", "g_per_cm3": 5.97}, "thermal_conductivity": {"method": "Calculated by the harmonic theory of Allen and Feldman, in r²SCAN+rVV10 without spin, by our plane-wave PAW DFT code. That relaxed the cell's atoms again at its volume, to 0.003 eV/Å, and found its force constants by perturbation theory, at 420 eV and Γ. They were interpolated to 4×4×4 wavevectors. The long-ranged forces of the Born charges are left out in this cell, where the filled and empty levels at that k-point, which may be a defect's, lie within 0.5 eV, and the levels there are smeared by 0.05 eV. A mode's diffusivity sums its couplings to the others by the heat flux, and we gave that sum's delta function a Gaussian's standard deviation of 0.3 meV, which is four spacings of the lower half of the modes. The modes have Bose–Einstein statistics, and the structure is frozen at every temperature. Anharmonicity, the long free paths of sound waves, any electrons' heat and a film's interfaces are left out.", "known_error": "It usually reads low, and it failed its check on changes. For about 35 chalcogenide glasses and films at room temperature, it gave a median of about 0.75 of the measured value, and 0.6 to 1.15 for eight in ten. Most bulk selenides read about 0.7, as did Ge₂Sb₂Te₅, the best-measured film, while one laboratory's films and two Te-rich glasses mostly read high. It followed the changes among bulk Ge–Ga–Se glasses, but among like tellurides it did worse than assuming none. Other temperatures are unchecked, and many such glasses soften or crystallise below 600 K.", "at_300_k_w_per_m_k": 0.155, "along_x_y_and_z_at_300_k_w_per_m_k": [0.157, 0.166, 0.141], "by_temperature_w_per_m_k": {"100 K": 0.146, "150 K": 0.151, "200 K": 0.153, "250 K": 0.154, "300 K": 0.155, "400 K": 0.155, "500 K": 0.155, "600 K": 0.156}}, "run_times": ["r²SCAN+rVV10 relaxation, perturbation theory and Allen–Feldman sums in our DFT code (98 atoms): 3,577 s on 16 vCPUs (AMD EPYC)."]}